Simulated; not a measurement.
{"formula": "Sc4Ir3Pt", "space_group": "R-3m", "property": "optical response and colour of a metal", "method": {"name": "r²SCAN", "program": "dft", "known_error": "In our tests on 21 metals, its reflectance near 633 nm missed the measured one by 4 percentage points in the median, but by 19 to 28 in copper, TiN and AuAl₂, and in an earlier test by 38 in VN."}, "notes": ["The spectrum is that of independent particles, without local fields or spin–orbit coupling. The free electrons' damping isn't calculated, but taken as 0.1 eV. The transitions between bands are smeared by 0.1 eV, and their lifetimes, which would smooth peaks and dips, are left out.", "A reflectance is a flat surface's at normal incidence, and the colour is that of its mirror reflection in daylight. They and ε are means over polarisations. The film is free-standing and has that mean ε, and the sunlight is AM1.5G. The sphere is far smaller than the wavelength, and a value for a range is a mean over photon energy. The dip is the lowest clear local minimum from 390 to 750 nm, and its place is only rough.", "The lowest plasmon is taken as the first energy at which ε₁ rises through zero with an ε₂ under 2, or under 5 if that zero is sharp. The strongest peak of energy loss can lie far higher. Over 8 eV ε₁ often grazes zero, so the plasmon can be many eV wide, and another zero could have counted. Its energy hasn't been tested against measurement."], "structure": {"cell": {"a": 4.57, "c": 22.381}, "sites": [["Sc", "6c", 0, 0, 0.124], ["Sc", "6c", 0, 0, 0.374], ["Ir", "3a", 0, 0, 0], ["Ir", "6c", 0, 0, 0.2502], ["Pt", "3b", 0, 0, 0.5]], "relaxed_in": "r²SCAN", "starting_structure": "a calculated one from the Alexandria database"}, "values": {"unscreened_plasma_energy_of_free_electrons_eV": 5.37, "polarisation_of_plasmon_and_onset": "none, as they are those of the mean ε", "lowest_plasmon_eV": 12.37, "interband_onset_eV": null, "reflectance_percent": {"450 nm": 27, "550 nm": 50, "633 nm": 61, "650 nm": 63}, "permittivity_at_633_nm": {"ε1": -7.3, "ε2": 10}, "dip_in_reflectance": {"wavelength_nm": 470, "reflectance_percent": 26}, "interband_ε2": {"0.5 eV": 91, "0.75 eV": 37, "1 eV": 26, "1.25 eV": 21, "1.5 eV": 15, "2 eV": 9.5, "3 eV": 6.4, "5 eV": 18}, "plasmonic_quality_−ε1/ε2_at_633_nm": 0.71, "colour_CIELAB": {"L*": 76, "a*": 4, "b*": 27, "C*": 28}, "sunlight_absorbed_by_an_opaque_piece_percent": 38, "daylight_through_a_10_nm_film_percent": 47, "width_of_hyperbolic_range_eV": 0.0, "absorption_of_a_small_sphere_in_water_um2_per_um3": {"400 to 700 nm": 24, "700 to 1350 nm": 5.2}, "mean_interband_ε2_from_800_to_2500_nm": 32}, "ground_state": {"method": "r²SCAN", "program": "dft", "energy_above_hull_meV_per_atom": 29, "magnetic_order": "none"}, "notes_on_the_results": {"notes": ["The mean ε₁ first rises through zero at 2.51 eV, but with an ε₂ of 5.6 that is too damped to count as a plasmon. The lowest zero that is sharp, or has little loss, is the plasmon at 12.37 eV.", "Up to 8 eV, the mean ε₂ of the transitions between bands has a local peak of 18 at 4.6 eV. It is already over 1 at 0.3 eV, the lowest energy that is looked at, so no onset is given. A clear window, in which it stays under 1 just above the plasmon, is looked for only where the plasmon lies under 5 eV.", "Between 0.5 and 5 eV, a small sphere of it in water absorbs with its most prominent peak at 2.40 eV, where its cross-section for each volume is 38 μm² per μm³ and ε is −1.6 + 6.2i. The sphere's plasmon needs ε₁ near −3.5 and a small ε₂.", "The remaining notes are on the crystal's structure and ground state.", "Another structure of this formula, one built by analogy with a form of Sc₄OsIr₃, in space group P4/mmm, lies 19 meV per atom below the crystal."]}, "run_times": {"this_property": ["r²SCAN single point with independent-particle optics (8 atoms, 500 k-points, 139 bands, k·p interpolation between the k-points): 89 s on 4 vCPUs (Intel Xeon)."]}}